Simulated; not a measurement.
{"formula": "Ba4Cu", "space_group": "Cmce", "property": "orbital make-up of the electronic states", "method": {"name": "r²SCAN+rVV10, with Löwdin's projections of the states", "program": "our DFT code", "known_error": "In our tests on 61 crystals, our DFT code and VASP agreed within 0.05 eV on a centre and 1 point on a share nine times in ten, but another choice of orbitals often changes a share by 10 to 60% of itself, and typically moves a centre by 0.1 eV, or by 0.3 for an early metal's d and 0.7 for a metal's p."}, "notes": ["Our DFT code projects the states on free atoms' orbitals, made orthogonal by Löwdin's method, and our own script averages over energy, so counts and shares are approximate.", "A shell's centre is the mean energy of the middle 80% of its filled states, over all its element's atoms, and its marks are the means around their 10% and 90% points. Its count includes its share of the bonds, so a formally empty shell has one too.", "Energies are from the Fermi level, and states are counted down to −12 eV, or −17 for Ba 5p. A shell may have gaps between its marks, so its centre is a mean and needn't be a level. Weight in a distant band can pull a mark far out, and the centre too.", "Densities of states are of both spins, and are converged to about 5%, except beside narrow peaks and in dips. Those at the Fermi level are averaged over about 0.1 eV, so beside a steep edge they take in its tail.", "The rest of the states lies in shells that aren't named, such as most elements' outer s, or in no orbital, as between the atoms. Most metals' empty p shells aren't projected on, so their neighbours' counts and shares take in part of that weight.", "The empty d shell of Ba is projected on for the shares, and not for the counts.", "The d shell of Ba is wide enough to take in part of the neighbours' states, so its weight at the Fermi level can be too high.", "These states are calculated without spin–orbit coupling, which would split Ba 5p.", "The remaining notes are on the crystal's structure and ground state.", "r²SCAN+rVV10 can give a metal moments that are too large, or that the real one lacks, and can choose the wrong order."], "structure": {"cell": {"a": 9.191, "b": 15.889, "c": 7.351}, "sites": [["Ba", "8e", 0.25, 0.0843, 0.25], ["Ba", "8f", 0, 0.1647, 0.7441], ["Cu", "4a", 0, 0, 0]], "relaxed_in": "r²SCAN+rVV10", "starting_structure": "a calculated one from the Alexandria database"}, "values": {"filled_shells": {"Ba 5p": {"electrons_per_atom": 6.0, "centre_eV": -14.53, "lower_mark_eV": -14.8, "upper_mark_eV": -14.3}, "Cu 3d": {"electrons_per_atom": 9.9, "centre_eV": -2.98, "lower_mark_eV": -3.0, "upper_mark_eV": -2.9}}, "states_at_the_fermi_level_per_eV_per_atom": 0.81, "mean_states_per_eV_per_atom_in_ranges_from_the_fermi_level": {"−1.5 to 0 eV": 0.86, "−0.3 to 0 eV": 0.95, "0 to 0.3 eV": 0.88, "0 to 1.5 eV": 1.65}, "shares_at_the_fermi_level_percent": {"Ba 5d": 78, "Cu 3d": 1, "the rest": 20}, "states_at_the_fermi_level_per_eV_per_atom_of_its_element": {"Ba 5d": 0.79, "Cu 3d": 0.047}}, "ground_state": {"method": "r²SCAN+rVV10", "program": "our DFT code", "energy_above_hull_meV_per_atom": 35, "magnetic_order": "ferromagnetic"}, "notes_on_the_results": {"notes": ["Within 1.5 eV of the Fermi level the density of states, per eV and atom and averaged over about 0.1 eV, is highest (2.27) at +1.10 eV. Within 1.5 eV of the Fermi level it is lowest (0.50) at the lower end of that range."]}, "run_times": {"this_property": ["Our DFT code, r²SCAN+rVV10 single point with density of states, 2 runs (10 atoms, 5×5×5 k-mesh, 9×9×9 k-mesh for the density of states, spin-polarised): 5.6 to 5.8 min each on 16 vCPUs (AMD EPYC).", "Our DFT code, r²SCAN+rVV10 single point with density of states, 2 runs (10 atoms, 392 k-points, 9×9×9 k-mesh for the density of states, spin-polarised): 6.1 to 6.6 min each on 32 vCPUs (AMD EPYC).", "Our DFT code, r²SCAN+rVV10 single point with density of states, with its SCF unconverged, 2 runs (10 atoms, 392 k-points, 9×9×9 k-mesh for the density of states, spin-polarised): 6.0 to 6.7 min each on 16 vCPUs (AMD EPYC).", "Together these used 13 vCPU-hours.", "Of these, the runs added for the analysis of the shells (methods run: r²SCAN+rVV10) used 6.6 vCPU-hours.", "Of these, the runs added for the analysis of the Fermi level (methods run: r²SCAN+rVV10) used 6.6 vCPU-hours.", "A calculation may also rest on runs that weren't added for it."]}}